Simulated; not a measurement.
{"property": "core-level binding energies and their shifts (XPS)", "surface": "bare Si(100), with buckled dimers (p(2×2))", "species": "InMe3 (trimethylindium), after a reaction on the surface. It is split into CH3In (bonded to the surface's Si) and 2 × CH3 (bonded to the surface's Si). Within the adsorbate 2 In–C bonds opened.", "structure_from": "r²SCAN+rVV10 in our DFT code relaxed it, after a search with a learned potential. That search was for the whole adsorbate and met this product on the way, so other products may lie lower, and the barrier to it wasn't calculated. In that functional it lies at -5.04 eV from the clean slab and the free adsorbate.", "series": ["Core levels of the products of the adsorption of the compounds MMe3 on bare Si(100), with buckled dimers (p(2×2)), changing the central atom M", "Core levels of the products of the adsorption of InMe3 on the bare (100) faces of group IV, changing the crystal", "Core levels of the products of the adsorption of InMe3 on Si(100), changing how the surface is ended"], "slab": "The slab was cut from the bulk crystal, with 7 atomic layers and an H-capped back. The lowest 2 layers and their H are held. Here its cell has 56 Si, 25 H, In and 3 C in all, on 1.18 nm², which makes 0.85 of the added species per nm². The p(2×2) buckling stands in for the real face's closely related c(4×2).", "definition": "A binding energy is the energy that takes one electron out of that atom's core shell, with the other electrons relaxed and the nuclei held, as in the main line of an X-ray photoelectron spectrum (XPS). It counts from the clean face's vacuum level, with the substrate's own lines held where they are on the clean face, as spectra are aligned in practice. A measured spectrum counts from the sample's Fermi level, and so lies several eV lower, so it's the distances between the lines here, the substrate's included, that compare with one. A shift is this line less the other, so that a positive one is a higher binding energy. Its initial-state part is the change in the depth of the shell's Kohn–Sham level without a hole, and its final-state part is the rest, which is negative where the hole is better screened. Satellites, multiplets and vibrations are left out.", "method": "Plane-wave PAW DFT in VASP 6.6.1, in r²SCAN, HSE06 and PBEsol, all on that one structure, with a cutoff of 450 eV, real-space projectors, Gaussian smearing of 0.05 eV, a shifted 2×2 mesh, and the Coulomb kernel cut off across the vacuum. The PAW files are Si_GW, H, In_d and C. Each energy is the difference of two self-consistent total energies, with and without the hole (ΔSCF). The hole is spherical and has no spin, and the rest of the core is frozen. The runs have no spin. The electron leaves the slab. Our own classical correction turns the thin slab, with a hole in every cell, into a thick solid with one hole. It treats the hole as a charge in a layered dielectric (after Komsa and Pasquarello, Phys. Rev. Lett. 110, 095505, 2013), whose permittivity is the slab's own answer to a field in r²SCAN. With a hole the bands' fillings are held, with few or no empty bands, so VASP's warnings of too few bands and of their order are expected. The energy is minimised until a step gains under 3 meV, or for at most 16 steps (twice, if those still gain over 30), in PBEsol from the ground state's orbitals, and then in each other functional from the last one's. That aims at the state which grows out of the ground state, though where the hole pulls an empty level down, electrons can drift into it. HSE06 took one point of that mesh, plus r²SCAN's change from there to the whole mesh. Charges are Bader's, from critic2, and count the hole's own. They're only a rough guide to a shift, since a hole makes its atom's basin swell, and the border between two atoms of one element moves easily. So a species' gain of Bader electrons overstates what the hole draws from the slab, most of all where its atom is bonded to the surface. A bond here is a distance within about 0.4 Å of the sum of two covalent radii.", "scale": "The calculation gives only differences, so each functional is made to match one measured line of each element, which no shift depends on: In 3d5/2 at 443.9 eV from the Fermi level in indium (as given by the X-Ray Data Booklet), with HSE06 made to match r²SCAN on InMe3 gas instead; C 1s at 290.84 eV in CH4 gas (as given by Wang and Chong, 2025); Si 2p3/2 at 107.1 eV in SiH4 gas (our estimate from the 107.3 eV that Ozaki et al., 2016 give for Si 2p, which we take for the doublet's centre). ", "known_errors": "Our lab check was on bare and ended faces of Si, Ge, diamond and SiC, small organic molecules on Si and Ge, and bare III–V faces. r²SCAN missed 31 measured shifts between two lines of one element in one sample by 0.12 eV on average, or 25% of their mean size (HSE06 by 0.12 eV and PBEsol by 0.14 eV), and by 0.6 at most, and had the right sign in 24 of the 25 of 0.2 eV or more. It missed 6 distances between lines of unlike elements by 0.17 eV on average, or 0.06% (HSE06 by 0.16 eV and PBEsol by 0.24 eV), and by 0.3 at most. In a change of those from one species or surface to another it missed by 0.23 eV, or 25% of the changes' mean size. That met our own marks. It had no case like this one, with such a species on this sort of substrate, so these values' errors may be larger. The scale of In is set in a metallic crystal, and carries over to other materials less well. On such scales r²SCAN's binding energies of gases were off from measurements by -0.1 to +0.1 eV for Sn, -1.2 to -0.3 eV for Ti, -1.1 to -0.3 eV for Cr, +0.3 to +0.4 eV for Fe and +0.2 to +0.9 eV for Co (at most 0.3%), and no other element was tested. A distance between such a line and another element's has that error too, and shifts between like compounds should be surer. On the molecules by which we chose the PAW files, r²SCAN's shifts differed on average from those of all-electron PySCF, whose whole core relaxes, by 0.04 eV for In (2%; 3 molecules; 0.08 eV in the final-state part alone), 0.05 eV for C (1%; 10 molecules; 0.03 eV in the final-state part alone) and 0.18 eV for Si (7%; 6 molecules; 0.11 eV in the final-state part alone). In tests on a few insulators and semiconductors, a line moved by 0.03 eV on average and 0.16 at most with the holes twice as far apart, at the same coverage (21 holes, in PBEsol); by 0.03 eV on average and 0.10 at most with a thicker slab (9 holes, in PBEsol); by 0.01 eV on average and 0.08 at most with a finer k-mesh (15 holes, in PBEsol); by 0.03 eV on average and 0.13 at most with a cutoff of 600 eV and exact projectors (9 holes, in r²SCAN). No shift of a surface species from a free molecule was checked against measurements, and such a one also has the error of the face's vacuum level. The lines are for this coverage, and include the field of the species in the other cells. In three PBEsol tests outside metals, a quarter of the coverage moved a line by 0.14 to 0.37 eV, or 14 to 27% of the species' change to the vacuum level. A line also depends on its structure: bonds 0.02 Å shorter moved one molecule's Hf 4f by 0.22 eV.", "substrate": {"about": "Its own lines are of a hole on one atom near the clean slab's middle, which is only 4 Å under its outermost atoms, moved by their initial-state shifts to the mean of that element's atoms there.", "binding_energy_eV": {"Si 2p3/2": {"r²SCAN": 104.24, "HSE06": 104.29, "PBEsol": 104.34}}, "standard_deviation_of_those_atoms'_levels_in_r²SCAN_eV": {"Si": 0.17}, "electronic_permittivity_in_the_slab's_middle_in_r²SCAN": 12.3, "change_of_the_vacuum_level_from_the_clean_face's_in_r²SCAN_eV": -0.82}, "lines": [{"line": "In 3d5/2", "atom": "In1", "which_is": "In in CH3In, bonded to C, and to 2 Si of the surface", "atoms_like_it_with_itself": 1, "bond_lengths_ang": {"C": [2.17], "surface Si": [2.65, 2.66]}, "height_over_the_clean_face's_outermost_heavy_atom_ang": 1.4, "binding_energy_eV": {"r²SCAN": 449.43, "HSE06": 449.48, "PBEsol": 449.32}, "shifts": [{"from": "free InMe3's In bonded to 3 C", "eV": {"r²SCAN": -1.06, "HSE06": -1.01, "PBEsol": -1.18}, "initial-state_part_in_r²SCAN_eV": 1.58, "final-state_part_in_r²SCAN_eV": -2.64}], "in_r²SCAN": {"bader_charge_without_and_with_the_hole_e": [0.69, 0.77], "species'_gain_of_bader_electrons_with_the_hole": 0.75, "correction_for_the_hole's_images_already_included_eV": 2.45}}, {"line": "C 1s", "atom": "C2", "which_is": "C in CH3, bonded to 3 H, and to Si of the surface", "atoms_like_it_with_itself": 2, "bond_lengths_ang": {"H": [1.09, 1.09, 1.09], "surface Si": [1.89]}, "height_over_the_clean_face's_outermost_heavy_atom_ang": 1.5, "binding_energy_eV": {"r²SCAN": 289.0, "HSE06": 289.0, "PBEsol": 288.99}, "shifts": [{"from": "free InMe3's C bonded to 3 H and In", "eV": {"r²SCAN": -0.35, "HSE06": -0.39, "PBEsol": -0.49}, "initial-state_part_in_r²SCAN_eV": 1.19, "final-state_part_in_r²SCAN_eV": -1.54}], "in_r²SCAN": {"bader_charge_without_and_with_the_hole_e": [-0.75, -1.41], "species'_gain_of_bader_electrons_with_the_hole": 0.23, "range_of_the_like_atoms'_initial-state_shifts_from_this_one_eV": [0.0, 0.16], "correction_for_the_hole's_images_already_included_eV": 2.64}}, {"line": "C 1s", "atom": "C3", "which_is": "C in CH3In, bonded to 3 H and In", "atoms_like_it_with_itself": 1, "bond_lengths_ang": {"H": [1.09, 1.09, 1.09], "In": [2.17]}, "height_over_the_clean_face's_outermost_heavy_atom_ang": 2.5, "binding_energy_eV": {"r²SCAN": 288.58, "HSE06": 288.63, "PBEsol": 288.61}, "shifts": [{"from": "free InMe3's C bonded to 3 H and In", "eV": {"r²SCAN": -0.77, "HSE06": -0.76, "PBEsol": -0.86}, "initial-state_part_in_r²SCAN_eV": 1.24, "final-state_part_in_r²SCAN_eV": -2.01}], "in_r²SCAN": {"bader_charge_without_and_with_the_hole_e": [-0.4, -1.2], "species'_gain_of_bader_electrons_with_the_hole": 0.48, "correction_for_the_hole's_images_already_included_eV": 2.77}}, {"line": "Si 2p3/2", "atom": "Si4", "which_is": "surface Si bonded to 3 Si, and to In of the species", "atoms_like_it_with_itself": 2, "bond_lengths_ang": {"Si": [2.37, 2.39, 2.41], "species In": [2.65]}, "height_over_the_clean_face's_outermost_heavy_atom_ang": -0.3, "binding_energy_eV": {"r²SCAN": 104.09, "HSE06": 104.15, "PBEsol": 104.23}, "shifts": [{"from": "the substrate's own line", "eV": {"r²SCAN": -0.16, "HSE06": -0.14, "PBEsol": -0.11}, "initial-state_part_in_r²SCAN_eV": -0.07, "final-state_part_in_r²SCAN_eV": -0.09}], "in_r²SCAN": {"bader_charge_without_and_with_the_hole_e": [-0.19, -1.27], "correction_for_the_hole's_images_already_included_eV": 2.41}}, {"line": "Si 2p3/2", "atom": "Si5", "which_is": "surface Si bonded to 3 Si, and to C of the species", "atoms_like_it_with_itself": 2, "bond_lengths_ang": {"Si": [2.35, 2.36, 2.41], "species C": [1.89]}, "height_over_the_clean_face's_outermost_heavy_atom_ang": -0.2, "binding_energy_eV": {"r²SCAN": 104.41, "HSE06": 104.46, "PBEsol": 104.48}, "shifts": [{"from": "the substrate's own line", "eV": {"r²SCAN": 0.16, "HSE06": 0.16, "PBEsol": 0.14}, "initial-state_part_in_r²SCAN_eV": -0.04, "final-state_part_in_r²SCAN_eV": 0.2}], "in_r²SCAN": {"bader_charge_without_and_with_the_hole_e": [0.74, -0.65], "range_of_the_like_atoms'_initial-state_shifts_from_this_one_eV": [0.0, 0.18], "correction_for_the_hole's_images_already_included_eV": 2.4}}], "agreement_of_the_functionals": {"shifts_whose_sign_they_agree_on": 5, "shifts_whose_sign_they_disagree_on": 0, "their_mean_span": "0.10 eV, or 19% of the shifts' mean size"}, "clean_face's_top_atoms'_binding_energies_in_r²SCAN_eV": ["Si bonded to 3 Si, 0.0 Å deep: 103.74", "Si bonded to 4 Si, 1.5 Å deep: 104.27", "Si bonded to 3 Si, 0.7 Å deep: 104.46"], "structure": {"about": "In Å, with z along the outward normal. The atoms with lines are numbered, and the rest of the species and the slab's nearest atoms follow.", "cell_ang": [[10.872, 0.0, 0.0], [0.0, 10.872, 0.0], [0.0, 0.0, 23.0]], "atoms": ["In1 0.00 0.00 0.00", "C2 1.59 -4.40 0.13", "C3 -1.43 1.16 1.15", "Si4 2.02 0.54 -1.63", "Si5 1.11 -3.86 -1.61", "H 1.89 -3.55 0.75", "H 2.42 -5.11 0.09", "H 0.74 -4.89 0.61", "C 4.33 -1.59 0.13", "H 3.49 -1.94 0.75", "H 4.76 -0.71 0.62", "H 5.08 -2.37 0.10", "H -0.97 2.07 1.52", "H -2.26 1.42 0.49", "H -1.80 0.55 1.97", "Si 3.75 -1.14 -1.61", "Si 2.88 -2.93 -2.87", "Si 0.12 -5.63 -2.82", "Si 0.35 -0.40 -3.04", "Si 3.03 2.38 -2.75", "Si -0.51 -2.07 -1.59", "Si 6.32 1.81 -2.09", "Si 9.33 4.26 -1.42", "Si 5.54 -0.24 -2.86", "Si 8.40 2.58 -2.81", "Si -1.11 -4.33 -4.33", "Si 4.24 1.10 -4.33"]}, "run_times": ["the ground state of a slab in VASP, in PBEsol and then r²SCAN, with its answer to a field (85 atoms): 365 s on 16 vCPUs (AMD EPYC).", "the ground state of a slab in VASP, in PBEsol and then r²SCAN and then HSE06 (85 atoms): 395 s on 16 vCPUs (AMD EPYC).", "a core hole of a slab in VASP, in PBEsol and then r²SCAN, 5 runs (85 atoms): 161 to 293 s each on 16 vCPUs (AMD EPYC, Intel Xeon).", "a core hole of a slab in VASP, in PBEsol and then r²SCAN and then HSE06, 5 runs (85 atoms): 276 to 665 s each on 16 vCPUs (AMD EPYC, Intel Xeon)."]}